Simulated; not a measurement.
{"formula": "VRuSb", "space_group": "F-43m", "property": "surface energy and band edges", "of": {"face": "(1 1 1)", "terminations": ["Sb, with Ru at 0.87 Å beneath it as cut", "V, with Ru at 0.87 Å beneath it as cut"]}, "method": {"name": "r²SCAN on a slab, with HSE06 for the band edges that are marked so", "program": "dft", "known_error": "In our tests on ten faces, ionisation energies were on average 0.4 eV off in HSE06 and 0.8 in r²SCAN, and up to 1.1 and 1.7 too low (MgO), and seven faces' affinities 0.3 and 0.4 eV off on average, and up to 0.9 and 1.2; the surface energy is untested."}, "notes": ["The band edges given are the crystal's own.", "The surface stress is rough: in our test on one face of a metal, it went from 0.8 to 1.9 N/m with the mesh and the thickness.", "The cut breaks 19.2 V–Sb (3.00 Å), 6.4 Ru–Sb (2.60 Å) and 6.4 V–Ru (2.60 Å) bonds per nm², for the two new faces together.", "The slab's two sides differ, so its energy and stress are their means, and any pair of numbers is in the order of the terminations.", "The slab is bare and stoichiometric. A learned potential (PET-OMat) chose its cut and starting positions, from which r²SCAN relaxed it, with its middle held. A reconstruction may have been missed.", "The values leave out spin–orbit coupling."], "caution": "Some of these results are doubtful; see the notes after them.", "structure": {"cell": {"a": 6.007}, "sites": [["V", "4a", 0, 0, 0], ["Ru", "4c", 0.25, 0.25, 0.25], ["Sb", "4b", 0.5, 0.5, 0.5]], "relaxed_in": "r²SCAN", "starting_structure": "a calculated one from the Materials Project", "slab": {"atoms": 21, "thickness_A": 24.3, "surface_cell": {"a": 4.25, "b": 4.25, "gamma": 120.0}}}, "values": {"mean_surface_energy_J_per_m2": 1.87, "ionisation_energy_eV": [4.89, 4.08], "electron_affinity_eV": [4.44, 3.63], "ionisation_energy_hse06_eV": [4.95, 4.53], "electron_affinity_hse06_eV": [3.78, 3.37], "work_function_eV": [4.67, 3.86], "mean_tensile_surface_stress_averaged_over_directions_N_per_m": 0.2, "outer_atoms_move_out_from_slab_middle_A": [{"Sb": -0.11}, {"V": -0.23}]}, "ground_state": {"method": "r²SCAN", "program": "dft", "energy_above_hull_meV_per_atom": 14, "magnetic_order": "none"}, "notes_on_the_results": {"notes": ["The slab has no gap, because its faces have states of their own or charge passes between them. Moments or a larger reconstruction could open a gap and lower the energy.", "The band edges in HSE06 rest on its gap for the crystal, of 1.16 eV. In our tests on eight semiconductors of Ru or Ir, HSE06's gaps were 0.3 eV wider than measured on average, and r²SCAN's were the nearer in six.", "HSE06 was run on a mesh that is coarse for a slab with no gap, so its band edges are less sure.", "The remaining notes are on the crystal's structure and ground state.", "In r²SCAN, a gap as narrow as this crystal's is often half the real one, or less."]}, "run_times": {"this_property": ["The learned potential PET-OMat, first guess at the structure, which DFT may not use (3 atoms): 11 s on 4 vCPUs (AMD EPYC).", "The learned potential PET-OMat, screening and relaxations of candidate slabs, 3 runs (at most 128 atoms): from 22 s (1 face) to 86 s (7 faces) on 16 vCPUs (Intel Xeon), summing to 2.4 min.", "r²SCAN single point, 8 runs (cell with vacuum): from 15 s (30 atoms, 35 k-points) to 2.4 min (36 atoms, 104 k-points) on 16 vCPUs (AMD EPYC), summing to 8.1 min.", "r²SCAN single point, 10 runs: from 12 s (3 atoms, 490 k-points) to 88 s (3 atoms, 3,744 k-points) on 4 vCPUs (AMD EPYC), summing to 5.2 min.", "r²SCAN relaxation in a fixed cell, 8 runs (cell with vacuum): from 9 s (15 atoms, 36 k-points, 5 steps) to 2.1 min (36 atoms, 45 k-points, 7 steps) on 16 vCPUs (AMD EPYC), summing to 5.9 min.", "HSE06 single point with band energies (3 atoms, 7×7×7 k-mesh, bands at 7 k-points): 15 s on 16 vCPUs (Intel Xeon).", "r²SCAN single point with band energies (3 atoms, 7×7×7 k-mesh, bands at 1 k-point): 4 s on 4 vCPUs (AMD EPYC).", "r²SCAN single point with band energies, 2 runs (cell with vacuum): 25 s (21 atoms, 169 k-points, bands at 16 k-points) and 46 s (30 atoms, 35 k-points, bands at 26 k-points) on 16 vCPUs (AMD EPYC).", "HSE06 single point, 3 runs (cell with vacuum): from 37 s (15 atoms, 25 k-points) to 2.4 min (27 atoms, 15 k-points) on 16 vCPUs (AMD EPYC), summing to 3.9 min.", "Together these used 6.1 vCPU-hours.", "These runs were for 3 cuts of its faces together."]}}